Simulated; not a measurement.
{"formula": "PbRuF6", "space_group": "P-1", "property": "Mössbauer parameters", "of": {"nucleus": "99Ru"}, "method": {"name": "r²SCAN", "program": "dft", "known_error": "In our tests its isomer shifts missed 11 measured ones by 0.06 mm/s on average, of a range of 1.9."}, "notes": ["The parameters are for atoms at rest. Velocities are for the γ ray of 89.4 keV. The coupling is eQVzz, for the excited level's tabulated quadrupole moment Q of +231 mb (Stone, IAEA, INDC(NDS)-0833, 2021).", "The hyperfine field rests on the calculated magnetic order, leaves out its orbital and dipolar parts, which can be as large, and isn't given as a value. In our tests on two oxides, with parallel spins, it was 0.9 and 2.9 times the measured one.", "The isomer shift is against Ru metal, from the density at the nucleus by a straight line that is fitted to the measured shifts of 11 sites. Four of those are complex ions, which we calculated in salts of our own choice. We haven't compared this nucleus's calculated couplings with measured ones.", "Spin–orbit coupling is left out, which can move the gradients at and beside Pb. In our tests it moved some heavy elements' by next to nothing, and Bi's in Bi₂Se₃ by over half.", "The gradients are those of the magnetic state, whose order, uneven filling of the orbitals or slight distortion can give a site a gradient or an asymmetry that the structure's symmetry forbids.", "The gradient at Ru depends on how its open d shell is filled, which spin–orbit coupling, left out here, can change. In our tests on four salts of Fe with nearly degenerate d orbitals, the splittings were mostly 1.6 to 3 times too large.", "The remaining notes are on the crystal's structure and ground state.", "The magnetic orders were compared without spin–orbit coupling, which is strong on Ru, and can change which is lowest.", "r²SCAN can choose the wrong magnetic order, or give one to a crystal that really has none."], "caution": "The crystal's structure or ground state is in some doubt; see the notes after the results.", "values": {"sites": {"Ru": {"isomer_shift_mm_per_s": -0.33, "quadrupole_coupling_mm_per_s": 1.73, "Vzz_1e21_V_per_m2": 22.3, "asymmetry": 0.26, "Vzz_axis": "at 30° to its shortest bond (to F)", "contact_hyperfine_field_T": null}}}, "structure": {"cell": {"a": 4.724, "b": 5.551, "c": 5.619, "alpha": 96.33, "beta": 107.49, "gamma": 113.81}, "sites": [["Pb", "1a", 0, 0, 0], ["Ru", "1g", 0, 0.5, 0.5], ["F", "2i", 0.115, 0.2646, 0.6845], ["F", "2i", 0.2296, 0.4725, 0.2756], ["F", "2i", 0.3765, 0.8268, 0.7585]], "relaxed_in": "r²SCAN", "starting_structure": "a calculated one, made by putting other elements into a structure from the Materials Project or the Crystallography Open Database and relaxing it with the learned potential PET-OMat"}, "ground_state": {"method": "r²SCAN", "program": "dft", "energy_above_hull_meV_per_atom": 14, "magnetic_order": "ferromagnetic", "kind_of_order_is_decided_in_this_method": false}, "notes_on_the_results": {"notes": ["At Ru the calculation gives a contact hyperfine field of −42.8 T, counted as positive along the crystal's net spin moment.", "By Löwdin's projections, Ru's d orbitals hold 5.85 electrons, and dxy + dx²−y² − (dxz + dyz)/2 − dz² is +0.70, with z along the axis of Vzz. These counts move charge from anions to cations, so they compare only between sites with like neighbours, and to about 0.03 electron. A positive imbalance makes Vzz more positive, but uneven p orbitals, which aren't counted, often outweigh it.", "The remaining notes are on the crystal's structure and ground state.", "The crystal's relaxation began in space group R-3 with 8 atoms in the primitive cell, and didn't keep that symmetry.", "The crystal lies 14 meV per atom above another structure of this formula, one from Alexandria in space group C2.", "The magnetic order is undecided, since the lowest states are too close to rank with confidence.", "Without a U, the gap in r²SCAN of a compound with moments on an open d shell can be several times too narrow."]}, "run_times": {"this_property": ["r²SCAN single point with electric field gradients (8 atoms, 336 k-points, spin-polarised): 41 s on 16 vCPUs (Intel Xeon).", "r²SCAN single point (8 atoms, 336 k-points, spin-polarised): 53 s on 16 vCPUs (Intel Xeon).", "Together these used 25 vCPU-minutes."]}}